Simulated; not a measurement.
{"formula": "Nb3O7F", "space_group": "Cmmm", "property": "effective masses", "method": {"name": "r²SCAN without spin–orbit coupling or phonons, as the bare bands' conductivity masses, averaged over each edge's carriers at 300 K", "program": "The DFT code and BoltzTraP2 26.3.1", "known_error": "In our tests against HSE06 with spin–orbit coupling, r²SCAN's mean masses were 8% off for the electrons of 12 semiconductors and 13% off for the holes of nine, which were mostly too light."}, "notes": ["A carrier's mass is the harmonic mean over directions.", "The distance to the next band is the least at one k-point, among the states within 0.1 eV of the edge.", "Coordinates of k are in the reciprocal axes of the conventional cell.", "The remaining notes are on the crystal's structure and ground state.", "The gap in r²SCAN is typically 20 to 30% too narrow, by our tests."], "caution": "The crystal's structure or ground state is in some doubt; see the notes after the results.", "values": {"electron_mass_mₑ": 0.51, "electron_masses_by_direction_mₑ": {"along c": 0.26, "along a": 0.92, "along b": 1.1}, "electron_density_of_states_mass_mₑ": 1.3, "effective_density_of_conduction_states_at_300_K_per_cm3": 3.7e+19, "conduction_bottom_at": "zone-boundary point k = (0.5, 0.5, 0)", "distance_to_the_next_conduction_band_eV": 0.17, "hole_mass_mₑ": 2.2, "hole_masses_by_direction_mₑ": {"along c": 1.4, "along a": 2.2, "along b": 5.6}, "hole_density_of_states_mass_mₑ": 3.9, "effective_density_of_valence_states_at_300_K_per_cm3": 2e+20, "valence_top_at": "zone-boundary point k = (0, 1, 0.5)", "distance_to_the_next_valence_band_eV": 0.17}, "structure": {"cell": {"a": 6.457, "b": 10.72, "c": 3.84}, "sites": [["Nb", "2a", 0, 0, 0], ["Nb", "4i", 0, 0.3017, 0], ["O", "2d", 0, 0, 0.5], ["O", "4j", 0, 0.315, 0.5], ["O", "8p", 0.1911, 0.1462, 0], ["F", "2b", 0.5, 0, 0]], "relaxed_in": "r²SCAN", "starting_structure": "a calculated one from the Materials Project"}, "ground_state": {"method": "r²SCAN", "program": "dft", "energy_above_hull_meV_per_atom": 16, "magnetic_order": "none"}, "notes_on_the_results": {"notes": ["The remaining notes are on the crystal's structure and ground state.", "Another structure of this formula, one built by analogy with a form of Np₃O₇F, in space group Cm, lies 15 meV per atom below the crystal."]}, "run_times": {"this_property": ["r²SCAN single point with band energies (11 atoms, 72 k-points, bands at 74 k-points): 10 s on 4 vCPUs (AMD EPYC).", "r²SCAN single point with band energies, 5 runs (11 atoms, 72 k-points): from 6 s (bands at 256 k-points) to 8 s (bands at 320 k-points) on 16 vCPUs (AMD EPYC), summing to 36 s.", "BoltzTraP2, band interpolation and Boltzmann transport (11 atoms, 6 bands, 786 irreducible k-points): 38 s on 4 vCPUs (AMD EPYC).", "Together these used 13 vCPU-minutes."]}}